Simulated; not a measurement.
{"material": "amorphous Ca₀.₇Ti₀.₃O₁.₃ on GaN", "family": "amorphous insulators on GaN and silicon carbide", "design": {"channel": "GaN", "host": "Ca", "guest": "Ti", "share": 0.3, "nitrogen": 0}, "what": "one periodic stack of amorphous Ca₀.₇Ti₀.₃O₁.₃ and GaN(0001), with two interfaces", "formula": "Ca35Ga120Ti15H18N120O74", "method": "Quenched from the melt with the learned potential PET-MAD, and partly relaxed in r²SCAN with the channel's inner planes held. The barriers use this stack's line-up, HSE06 edges for the channel, and dielectric-dependent PBE0 edges for the vibrating glass. The channel is two mirrored halves, whose backs are capped with hydrogen and face each other across a gap.", "check_against_measurements": {"summary": "Barriers for holes were compared with 18 photoemission values from three groups, mostly of simple oxides on GaN. A change of insulator within one group's values was 0.63 eV off, against 1.03 eV for predicting no change, but among the metal oxides alone it was hardly better than predicting no change. Barriers for electrons failed the same check (1.6 eV off, no better than no change), and oxynitrides, the interface's own dipole and the other properties are unchecked.", "properties": {"barrier for holes": {"bar": "missed, with an error in a change of 0.63 eV, where 0.5 was allowed and predicting no change gives 1.03", "least_change_taken_as_resolved": "0.65 eV"}}, "failed": {"barrier for electrons": "an error in a change of 1.63 eV, against a bar of 0.50 and 1.60 for predicting no change"}}, "known_limit": "Against 12 measured cases on GaN and SiC, ten of this method's conduction edges were within about 0.8 eV, as often high as low. MgO's was about 3 eV too low, and that of an oxide of Al and Ti 1.5 eV too high. So a change in the barrier for electrons between insulators was no better than predicting none.", "caveats": ["By our own rule, a cell is partly crystallised if its cations' strongest Bragg peak is over half a perfect crystal's. Glassy ones have 0.15 to 0.4 of it, and some lie between.", "The hybrid's gaps of these glasses can miss those of real films by about 2 eV either way. Silica's is 9.9 eV against a measured 8.9 (Afanas'ev and Stesmans, 2000), and MgO's barriers on GaN are 2.3 eV for holes and 0.1 for electrons, against a measured 1.2 and 2.8 (Supardan and colleagues, 2019)."], "quench_ps": 13.8, "partly_crystallised": false, "strongest_bragg_peak_of_the_cations": 0.186, "barriers_ev": {"electrons": 1.669, "holes": 0.939}, "r2scan_gap_at_one_k_point_ev": 2.086, "largest_force_left_ev_angstrom": 0.121, "structure_from_learned_potential": {"lattice_angstrom": [[9.567, 5.524, 0.0], [-9.567, 5.524, 0.0], [0.0, 0.0, 48.51]], "sites_fractional": [["Ga", 0.0039, 0.5024, 0.5696], ["Ga", 0.1611, 0.8296, 0.58], ["Ga", 0.0067, 0.0013, 0.5812], ["Ga", 0.165, 0.3359, 0.5806], ["Ga", 0.342, 0.6745, 0.5805], ["Ga", 0.3349, 0.1658, 0.5695], ["Ga", 0.4915, 0.4963, 0.5809], ["Ga", 0.6847, 0.8446, 0.5798], ["Ga", 0.5028, 0.0004, 0.5801], ["Ga", 0.6579, 0.3242, 0.58], ["Ga", 0.8259, 0.6587, 0.5811], ["Ga", 0.832, 0.1751, 0.5798], ["N", 0.1723, 0.6705, 0.5648], ["N", 0.3313, 0.9952, 0.5656], ["N", 0.1691, 0.1704, 0.5652], ["N", 0.3298, 0.5022, 0.566], ["N", 0.5096, 0.8382, 0.5661], ["N", 0.5012, 0.3359, 0.5644], ["N", 0.6627, 0.6636, 0.5669], ["N", 0.8472, 0.0142, 0.5654], ["N", 0.6631, 0.1652, 0.5648], ["N", 0.8296, 0.4937, 0.566], ["N", 0.9936, 0.8286, 0.5664], ["N", 0.002, 0.3345, 0.5642], ["Ga", 0.1703, 0.6694, 0.5242], ["Ga", 0.3336, 0.9969, 0.5244], ["Ga", 0.1639, 0.1668, 0.5245], ["Ga", 0.3328, 0.5004, 0.5259], ["Ga", 0.5022, 0.8341, 0.5258], ["Ga", 0.5025, 0.3365, 0.524], ["Ga", 0.6658, 0.6667, 0.5262], ["Ga", 0.8352, 0.0019, 0.5256], ["Ga", 0.6664, 0.1662, 0.5252], ["Ga", 0.8306, 0.4995, 0.5246], ["Ga", 0.9985, 0.8329, 0.526], ["Ga", 1.0, 0.3306, 0.524], ["N", 0.0, 0.5, 0.5117], ["N", 0.1667, 0.8333, 0.5117], ["N", 0.0, 0.0, 0.5117], ["N", 0.1667, 0.3333, 0.5117], ["N", 0.3333, 0.6667, 0.5117], ["N", 0.3333, 0.1667, 0.5117], ["N", 0.5, 0.5, 0.5117], ["N", 0.6667, 0.8333, 0.5117], ["N", 0.5, 0.0, 0.5117], ["N", 0.6667, 0.3333, 0.5117], ["N", 0.8333, 0.6667, 0.5117], ["N", 0.8333, 0.1667, 0.5117], ["Ga", 0.0, 0.5, 0.4713], ["Ga", 0.1667, 0.8333, 0.4713], ["Ga", 0.0, 0.0, 0.4713], ["Ga", 0.1667, 0.3333, 0.4713], ["Ga", 0.3333, 0.6667, 0.4713], ["Ga", 0.3333, 0.1667, 0.4713], ["Ga", 0.5, 0.5, 0.4713], ["Ga", 0.6667, 0.8333, 0.4713], ["Ga", 0.5, 0.0, 0.4713], ["Ga", 0.6667, 0.3333, 0.4713], ["Ga", 0.8333, 0.6667, 0.4713], ["Ga", 0.8333, 0.1667, 0.4713], ["N", 0.1667, 0.6667, 0.4581], ["N", 0.3333, 1.0, 0.4581], ["N", 0.1667, 0.1667, 0.4581], ["N", 0.3333, 0.5, 0.4581], ["N", 0.5, 0.8333, 0.4581], ["N", 0.5, 0.3333, 0.4581], ["N", 0.6667, 0.6667, 0.4581], ["N", 0.8333, 1.0, 0.4581], ["N", 0.6667, 0.1667, 0.4581], ["N", 0.8333, 0.5, 0.4581], ["N", 0.0, 0.8333, 0.4581], ["N", 1.0, 0.3333, 0.4581], ["Ga", 0.1667, 0.6667, 0.4178], ["Ga", 0.3333, 1.0, 0.4178], ["Ga", 0.1667, 0.1667, 0.4178], ["Ga", 0.3333, 0.5, 0.4178], ["Ga", 0.5, 0.8333, 0.4178], ["Ga", 0.5, 0.3333, 0.4178], ["Ga", 0.6667, 0.6667, 0.4178], ["Ga", 0.8333, 1.0, 0.4178], ["Ga", 0.6667, 0.1667, 0.4178], ["Ga", 0.8333, 0.5, 0.4178], ["Ga", 0.0, 0.8333, 0.4178], ["Ga", 1.0, 0.3333, 0.4178], ["N", 0.0, 0.5, 0.4046], ["N", 0.1667, 0.8333, 0.4046], ["N", 0.0, 0.0, 0.4046], ["N", 0.1667, 0.3333, 0.4046], ["N", 0.3333, 0.6667, 0.4046], ["N", 0.3333, 0.1667, 0.4046], ["N", 0.5, 0.5, 0.4046], ["N", 0.6667, 0.8333, 0.4046], ["N", 0.5, 0.0, 0.4046], ["N", 0.6667, 0.3333, 0.4046], ["N", 0.8333, 0.6667, 0.4046], ["N", 0.8333, 0.1667, 0.4046], ["Ga", 0.0, 0.5, 0.3642], ["Ga", 0.1667, 0.8333, 0.3642], ["Ga", 0.0, 0.0, 0.3642], ["Ga", 0.1667, 0.3333, 0.3642], ["Ga", 0.3333, 0.6667, 0.3642], ["Ga", 0.3333, 0.1667, 0.3642], ["Ga", 0.5, 0.5, 0.3642], ["Ga", 0.6667, 0.8333, 0.3642], ["Ga", 0.5, 0.0, 0.3642], ["Ga", 0.6667, 0.3333, 0.3642], ["Ga", 0.8333, 0.6667, 0.3642], ["Ga", 0.8333, 0.1667, 0.3642], ["N", 0.1667, 0.6667, 0.351], ["N", 0.3333, 1.0, 0.351], ["N", 0.1667, 0.1667, 0.351], ["N", 0.3333, 0.5, 0.351], ["N", 0.5, 0.8333, 0.351], ["N", 0.5, 0.3333, 0.351], ["N", 0.6667, 0.6667, 0.351], ["N", 0.8333, 1.0, 0.351], ["N", 0.6667, 0.1667, 0.351], ["N", 0.8333, 0.5, 0.351], ["N", 0.0, 0.8333, 0.351], ["N", 1.0, 0.3333, 0.351], ["H", 0.3333, 1.0, 0.33], ["H", 0.1667, 0.1667, 0.33], ["H", 0.3333, 0.5, 0.33], ["H", 0.5, 0.8333, 0.33], ["H", 0.6667, 0.6667, 0.33], ["H", 0.6667, 0.1667, 0.33], ["H", 0.8333, 0.5, 0.33], ["H", 0.0, 0.8333, 0.33], ["H", 1.0, 0.3333, 0.33], ["Ga", 0.0062, 0.4941, 0.9984], ["Ga", 0.1692, 0.8355, 0.0027], ["Ga", 0.0018, 0.9976, 0.0012], ["Ga", 0.1702, 0.3313, 0.0014], ["Ga", 0.3332, 0.669, 0.9984], ["Ga", 0.3375, 0.1641, 0.0082], ["Ga", 0.502, 0.5004, 0.997], ["Ga", 0.6732, 0.8336, 0.9985], ["Ga", 0.5017, 0.9961, 0.9994], ["Ga", 0.6717, 0.3299, 0.9951], ["Ga", 0.8388, 0.6635, 0.9994], ["Ga", 0.8344, 0.1644, 0.0009], ["N", 0.1667, 0.6655, 0.0129], ["N", 0.3389, 0.9987, 0.0153], ["N", 0.1692, 0.1628, 0.0144], ["N", 0.3363, 0.5032, 0.0124], ["N", 0.5042, 0.8306, 0.0124], ["N", 0.5056, 0.3339, 0.0118], ["N", 0.671, 0.6648, 0.0117], ["N", 0.836, 0.9984, 0.0138], ["N", 0.6664, 0.1645, 0.0124], ["N", 0.8368, 0.4947, 0.0115], ["N", 0.0003, 0.8315, 0.0143], ["N", 0.0019, 0.3288, 0.0139], ["Ga", 0.1665, 0.6652, 0.0533], ["Ga", 0.3344, 0.9983, 0.0552], ["Ga", 0.1651, 0.1661, 0.0548], ["Ga", 0.3346, 0.5015, 0.0528], ["Ga", 0.5008, 0.8326, 0.0528], ["Ga", 0.5041, 0.3367, 0.0533], ["Ga", 0.6676, 0.6669, 0.0525], ["Ga", 0.8329, 0.9995, 0.0537], ["Ga", 0.6664, 0.167, 0.0527], ["Ga", 0.834, 0.4989, 0.0523], ["Ga", 0.9992, 0.8326, 0.054], ["Ga", 0.9997, 0.333, 0.0537], ["N", 0.0, 0.5, 0.0667], ["N", 0.1667, 0.8333, 0.0667], ["N", 0.0, 0.0, 0.0667], ["N", 0.1667, 0.3333, 0.0667], ["N", 0.3333, 0.6667, 0.0667], ["N", 0.3333, 0.1667, 0.0667], ["N", 0.5, 0.5, 0.0667], ["N", 0.6667, 0.8333, 0.0667], ["N", 0.5, 0.0, 0.0667], ["N", 0.6667, 0.3333, 0.0667], ["N", 0.8333, 0.6667, 0.0667], ["N", 0.8333, 0.1667, 0.0667], ["Ga", 0.0, 0.5, 0.1071], ["Ga", 0.1667, 0.8333, 0.1071], ["Ga", 0.0, 0.0, 0.1071], ["Ga", 0.1667, 0.3333, 0.1071], ["Ga", 0.3333, 0.6667, 0.1071], ["Ga", 0.3333, 0.1667, 0.1071], ["Ga", 0.5, 0.5, 0.1071], ["Ga", 0.6667, 0.8333, 0.1071], ["Ga", 0.5, 0.0, 0.1071], ["Ga", 0.6667, 0.3333, 0.1071], ["Ga", 0.8333, 0.6667, 0.1071], ["Ga", 0.8333, 0.1667, 0.1071], ["N", 0.1667, 0.6667, 0.1203], ["N", 0.3333, 1.0, 0.1203], ["N", 0.1667, 0.1667, 0.1203], ["N", 0.3333, 0.5, 0.1203], ["N", 0.5, 0.8333, 0.1203], ["N", 0.5, 0.3333, 0.1203], ["N", 0.6667, 0.6667, 0.1203], ["N", 0.8333, 1.0, 0.1203], ["N", 0.6667, 0.1667, 0.1203], ["N", 0.8333, 0.5, 0.1203], ["N", 0.0, 0.8333, 0.1203], ["N", 1.0, 0.3333, 0.1203], ["Ga", 0.1667, 0.6667, 0.1606], ["Ga", 0.3333, 1.0, 0.1606], ["Ga", 0.1667, 0.1667, 0.1606], ["Ga", 0.3333, 0.5, 0.1606], ["Ga", 0.5, 0.8333, 0.1606], ["Ga", 0.5, 0.3333, 0.1606], ["Ga", 0.6667, 0.6667, 0.1606], ["Ga", 0.8333, 1.0, 0.1606], ["Ga", 0.6667, 0.1667, 0.1606], ["Ga", 0.8333, 0.5, 0.1606], ["Ga", 0.0, 0.8333, 0.1606], ["Ga", 1.0, 0.3333, 0.1606], ["N", 0.0, 0.5, 0.1738], ["N", 0.1667, 0.8333, 0.1738], ["N", 0.0, 0.0, 0.1738], ["N", 0.1667, 0.3333, 0.1738], ["N", 0.3333, 0.6667, 0.1738], ["N", 0.3333, 0.1667, 0.1738], ["N", 0.5, 0.5, 0.1738], ["N", 0.6667, 0.8333, 0.1738], ["N", 0.5, 0.0, 0.1738], ["N", 0.6667, 0.3333, 0.1738], ["N", 0.8333, 0.6667, 0.1738], ["N", 0.8333, 0.1667, 0.1738], ["Ga", 0.0, 0.5, 0.2142], ["Ga", 0.1667, 0.8333, 0.2142], ["Ga", 0.0, 0.0, 0.2142], ["Ga", 0.1667, 0.3333, 0.2142], ["Ga", 0.3333, 0.6667, 0.2142], ["Ga", 0.3333, 0.1667, 0.2142], ["Ga", 0.5, 0.5, 0.2142], ["Ga", 0.6667, 0.8333, 0.2142], ["Ga", 0.5, 0.0, 0.2142], ["Ga", 0.6667, 0.3333, 0.2142], ["Ga", 0.8333, 0.6667, 0.2142], ["Ga", 0.8333, 0.1667, 0.2142], ["N", 0.1667, 0.6667, 0.2273], ["N", 0.3333, 1.0, 0.2273], ["N", 0.1667, 0.1667, 0.2273], ["N", 0.3333, 0.5, 0.2273], ["N", 0.5, 0.8333, 0.2273], ["N", 0.5, 0.3333, 0.2273], ["N", 0.6667, 0.6667, 0.2273], ["N", 0.8333, 1.0, 0.2273], ["N", 0.6667, 0.1667, 0.2273], ["N", 0.8333, 0.5, 0.2273], ["N", 0.0, 0.8333, 0.2273], ["N", 1.0, 0.3333, 0.2273], ["H", 0.3333, 1.0, 0.2484], ["H", 0.1667, 0.1667, 0.2484], ["H", 0.3333, 0.5, 0.2484], ["H", 0.5, 0.8333, 0.2484], ["H", 0.6667, 0.6667, 0.2484], ["H", 0.6667, 0.1667, 0.2484], ["H", 0.8333, 0.5, 0.2484], ["H", 0.0, 0.8333, 0.2484], ["H", 1.0, 0.3333, 0.2484], ["O", 0.2926, 0.7897, 0.7532], ["O", 0.763, 0.0178, 0.9111], ["O", 0.7519, 0.4031, 0.7469], ["O", 0.6228, 0.9565, 0.777], ["Ti", 0.8848, 0.2115, 0.8951], ["O", 0.3514, 0.2517, 0.7817], ["Ca", 0.2764, 0.2221, 0.6339], ["Ca", 0.0564, 0.5258, 0.8668], ["O", 0.5248, 0.7033, 0.803], ["O", 0.0001, 0.4008, 0.9068], ["O", 0.0153, 0.5716, 0.7847], ["O", 0.7501, 0.8897, 0.6152], ["O", 0.3884, 0.1078, 0.9213], ["O", 0.8428, 0.9595, 0.8049], ["Ca", 0.694, 0.86, 0.877], ["O", 0.2748, 0.4688, 0.9218], ["Ca", 0.7822, 0.175, 0.693], ["Ca", 0.3058, 0.844, 0.6461], ["O", 0.5922, 0.4688, 0.696], ["O", 0.5465, 0.7839, 0.7211], ["O", 0.297, 0.2415, 0.888], ["O", 0.5685, 0.0123, 0.6704], ["O", 0.4074, 0.1415, 0.6574], ["Ca", 0.8736, 0.4885, 0.9336], ["Ti", 0.9838, 0.7821, 0.8859], ["O", 0.9991, 0.6656, 0.8408], ["O", 0.2447, 0.444, 0.8014], ["Ca", 0.3603, 0.4737, 0.8804], ["Ca", 0.4277, 0.8964, 0.7104], ["Ti", 0.1008, 0.6337, 0.6918], ["Ti", 0.3394, 0.0989, 0.8858], ["O", 0.3153, 0.4554, 0.7411], ["O", 0.6103, 0.9453, 0.8412], ["Ca", 0.6146, 0.5183, 0.6472], ["O", 0.0615, 0.0195, 0.618], ["O", 0.8913, 0.6756, 0.962], ["Ca", 0.7428, 0.8406, 0.6981], ["O", 0.6976, 0.8526, 0.9601], ["O", 0.8128, 0.6161, 0.618], ["Ca", 0.564, 0.4023, 0.8026], ["Ti", 0.8872, 0.5232, 0.8182], ["O", 0.9922, 0.9824, 0.9629], ["O", 0.0978, 0.8635, 0.7756], ["O", 0.2129, 0.1637, 0.729], ["O", 0.4681, 0.9773, 0.9623], ["O", 0.9659, 0.6063, 0.6666], ["O", 0.9053, 0.0739, 0.6816], ["O", 0.1884, 0.8872, 0.9661], ["Ca", 0.3757, 0.8613, 0.8531], ["O", 0.0137, 0.1879, 0.922], ["O", 0.4963, 0.4957, 0.9601], ["O", 0.5955, 0.6936, 0.6651], ["O", 0.0052, 0.4096, 0.7005], ["Ca", 0.8632, 0.6498, 0.756], ["O", 0.3253, 0.6996, 0.9605], ["Ca", 0.0623, 0.0846, 0.8864], ["Ti", 0.567, 0.1554, 0.6456], ["Ca", 0.8543, 0.0176, 0.7574], ["Ca", 0.6797, 0.2033, 0.8432], ["O", 0.4033, 0.8486, 0.9099], ["O", 0.4417, 0.4461, 0.6167], ["Ti", 0.1077, 0.3789, 0.9381], ["Ca", 0.1083, 0.2642, 0.6995], ["O", 0.0346, 0.4674, 0.9615], ["O", 0.7947, 0.614, 0.7997], ["O", 0.294, 0.8455, 0.8094], ["Ca", 0.4205, 0.2503, 0.7003], ["Ti", 0.8496, 0.0132, 0.9443], ["Ti", 0.2404, 0.2852, 0.7585], ["O", 0.7122, 0.4185, 0.8365], ["O", 0.6262, 0.3059, 0.6174], ["O", 0.0548, 0.2276, 0.7679], ["O", 0.1087, 0.7694, 0.9205], ["O", 0.2947, 0.3434, 0.6734], ["O", 0.9303, 0.3848, 0.8296], ["O", 0.5702, 0.6436, 0.8926], ["O", 0.1646, 0.9445, 0.875], ["O", 0.8668, 0.8111, 0.862], ["O", 0.4659, 0.4779, 0.8386], ["Ca", 0.6868, 0.5631, 0.8654], ["O", 0.9526, 0.1817, 0.8634], ["Ca", 0.9896, 0.4225, 0.7465], ["Ti", 0.6619, 0.2173, 0.7549], ["O", 0.6038, 0.2098, 0.7911], ["Ca", 0.8568, 0.4293, 0.6331], ["Ca", 0.9466, 0.8295, 0.8166], ["O", 0.36, 0.699, 0.6177], ["Ca", 0.7905, 0.4722, 0.7004], ["O", 0.7989, 0.1842, 0.7411], ["Ca", 0.9261, 0.1043, 0.6345], ["Ca", 0.0283, 0.2639, 0.8139], ["Ca", 0.2906, 0.5065, 0.6422], ["Ca", 0.5715, 0.8451, 0.6396], ["O", 0.7364, 0.2328, 0.8905], ["O", 0.8343, 0.2244, 0.6159], ["O", 0.9487, 0.8812, 0.9138], ["Ca", 0.4971, 0.6707, 0.9356], ["O", 0.7117, 0.2994, 0.6678], ["O", 0.8804, 0.8452, 0.7337], ["Ti", 0.3772, 0.562, 0.8232], ["O", 0.1459, 0.8017, 0.6166], ["Ti", 0.1733, 0.752, 0.7818], ["Ti", 0.3175, 0.8407, 0.9409], ["Ti", 0.0251, 0.8333, 0.9455], ["Ca", 0.3752, 0.0562, 0.78], ["Ca", 0.3497, 0.3011, 0.9378], ["O", 0.4562, 0.0964, 0.8608], ["O", 0.1383, 0.3148, 0.6178], ["Ca", 0.105, 0.9056, 0.7265], ["O", 0.2031, 0.8391, 0.6907], ["O", 0.0107, 0.6358, 0.7249], ["Ca", 0.9792, 0.801, 0.6391], ["O", 0.6841, 0.3236, 0.958], ["O", 0.2672, 0.6429, 0.6785], ["O", 0.2927, 0.6032, 0.8525], ["O", 0.4984, 0.1193, 0.7354], ["O", 0.4995, 0.0068, 0.6179], ["Ca", 0.4366, 0.6987, 0.7593], ["Ti", 0.6537, 0.8957, 0.8077], ["Ca", 0.6049, 0.1286, 0.9304], ["O", 0.1751, 0.304, 0.9647], ["O", 0.8282, 0.1404, 0.963], ["O", 0.8791, 0.5976, 0.8918], ["Ca", 0.4446, 0.5652, 0.6992]]}, "structure_after_r2scan": {"lattice_angstrom": [[9.567, 5.524, 0.0], [-9.567, 5.524, 0.0], [0.0, 0.0, 48.51]], "sites_fractional": [["Ga", 0.0005, 0.5013, 0.5703], ["Ga", 0.1568, 0.8281, 0.5803], ["Ga", 0.0031, 0.0005, 0.581], ["Ga", 0.161, 0.3351, 0.58], ["Ga", 0.3376, 0.6735, 0.5802], ["Ga", 0.333, 0.166, 0.5699], ["Ga", 0.4873, 0.4955, 0.5809], ["Ga", 0.6796, 0.8438, 0.58], ["Ga", 0.4982, 0.9997, 0.5803], ["Ga", 0.653, 0.3225, 0.58], ["Ga", 0.8215, 0.6583, 0.5809], ["Ga", 0.8288, 0.1757, 0.5795], ["N", 0.1684, 0.6698, 0.5649], ["N", 0.3275, 0.9946, 0.5658], ["N", 0.1665, 0.1693, 0.5653], ["N", 0.3267, 0.5018, 0.5657], ["N", 0.5057, 0.8381, 0.5662], ["N", 0.4983, 0.3363, 0.5643], ["N", 0.6589, 0.6638, 0.5669], ["N", 0.8434, 0.0132, 0.5656], ["N", 0.659, 0.164, 0.5648], ["N", 0.8263, 0.4928, 0.5662], ["N", 0.9904, 0.8281, 0.5663], ["N", 0.9984, 0.334, 0.5638], ["Ga", 0.1697, 0.6691, 0.5245], ["Ga", 0.3332, 0.9969, 0.5247], ["Ga", 0.1638, 0.1668, 0.5246], ["Ga", 0.3326, 0.5006, 0.5259], ["Ga", 0.5018, 0.8342, 0.526], ["Ga", 0.5022, 0.3365, 0.5242], ["Ga", 0.6651, 0.6667, 0.5263], ["Ga", 0.8348, 0.0019, 0.5258], ["Ga", 0.6658, 0.1659, 0.5253], ["Ga", 0.8302, 0.4994, 0.5249], ["Ga", 0.998, 0.8327, 0.5261], ["Ga", 0.9997, 0.331, 0.524], ["N", 0.0, 0.5, 0.5117], ["N", 0.1667, 0.8333, 0.5117], ["N", 0.0, 0.0, 0.5117], ["N", 0.1667, 0.3333, 0.5117], ["N", 0.3333, 0.6667, 0.5117], ["N", 0.3333, 0.1667, 0.5117], ["N", 0.5, 0.5, 0.5117], ["N", 0.6667, 0.8333, 0.5117], ["N", 0.5, 0.0, 0.5117], ["N", 0.6667, 0.3333, 0.5117], ["N", 0.8333, 0.6667, 0.5117], ["N", 0.8333, 0.1667, 0.5117], ["Ga", 0.0, 0.5, 0.4713], ["Ga", 0.1667, 0.8333, 0.4713], ["Ga", 0.0, 0.0, 0.4713], ["Ga", 0.1667, 0.3333, 0.4713], ["Ga", 0.3333, 0.6667, 0.4713], ["Ga", 0.3333, 0.1667, 0.4713], ["Ga", 0.5, 0.5, 0.4713], ["Ga", 0.6667, 0.8333, 0.4713], ["Ga", 0.5, 0.0, 0.4713], ["Ga", 0.6667, 0.3333, 0.4713], ["Ga", 0.8333, 0.6667, 0.4713], ["Ga", 0.8333, 0.1667, 0.4713], ["N", 0.1667, 0.6667, 0.4581], ["N", 0.3333, 1.0, 0.4581], ["N", 0.1667, 0.1667, 0.4581], ["N", 0.3333, 0.5, 0.4581], ["N", 0.5, 0.8333, 0.4581], ["N", 0.5, 0.3333, 0.4581], ["N", 0.6667, 0.6667, 0.4581], ["N", 0.8333, 1.0, 0.4581], ["N", 0.6667, 0.1667, 0.4581], ["N", 0.8333, 0.5, 0.4581], ["N", 0.0, 0.8333, 0.4581], ["N", 1.0, 0.3333, 0.4581], ["Ga", 0.1667, 0.6667, 0.4178], ["Ga", 0.3333, 1.0, 0.4178], ["Ga", 0.1667, 0.1667, 0.4178], ["Ga", 0.3333, 0.5, 0.4178], ["Ga", 0.5, 0.8333, 0.4178], ["Ga", 0.5, 0.3333, 0.4178], ["Ga", 0.6667, 0.6667, 0.4178], ["Ga", 0.8333, 1.0, 0.4178], ["Ga", 0.6667, 0.1667, 0.4178], ["Ga", 0.8333, 0.5, 0.4178], ["Ga", 0.0, 0.8333, 0.4178], ["Ga", 1.0, 0.3333, 0.4178], ["N", 0.0, 0.5, 0.4046], ["N", 0.1667, 0.8333, 0.4046], ["N", 0.0, 0.0, 0.4046], ["N", 0.1667, 0.3333, 0.4046], ["N", 0.3333, 0.6667, 0.4046], ["N", 0.3333, 0.1667, 0.4046], ["N", 0.5, 0.5, 0.4046], ["N", 0.6667, 0.8333, 0.4046], ["N", 0.5, 0.0, 0.4046], ["N", 0.6667, 0.3333, 0.4046], ["N", 0.8333, 0.6667, 0.4046], ["N", 0.8333, 0.1667, 0.4046], ["Ga", 0.0, 0.5, 0.3642], ["Ga", 0.1667, 0.8333, 0.3642], ["Ga", 0.0, 0.0, 0.3642], ["Ga", 0.1667, 0.3333, 0.3642], ["Ga", 0.3333, 0.6667, 0.3642], ["Ga", 0.3333, 0.1667, 0.3642], ["Ga", 0.5, 0.5, 0.3642], ["Ga", 0.6667, 0.8333, 0.3642], ["Ga", 0.5, 0.0, 0.3642], ["Ga", 0.6667, 0.3333, 0.3642], ["Ga", 0.8333, 0.6667, 0.3642], ["Ga", 0.8333, 0.1667, 0.3642], ["N", 0.1667, 0.6667, 0.351], ["N", 0.3333, 1.0, 0.351], ["N", 0.1667, 0.1667, 0.351], ["N", 0.3333, 0.5, 0.351], ["N", 0.5, 0.8333, 0.351], ["N", 0.5, 0.3333, 0.351], ["N", 0.6667, 0.6667, 0.351], ["N", 0.8333, 1.0, 0.351], ["N", 0.6667, 0.1667, 0.351], ["N", 0.8333, 0.5, 0.351], ["N", 0.0, 0.8333, 0.351], ["N", 1.0, 0.3333, 0.351], ["H", 0.3333, 1.0, 0.33], ["H", 0.1667, 0.1667, 0.33], ["H", 0.3333, 0.5, 0.33], ["H", 0.5, 0.8333, 0.33], ["H", 0.6667, 0.6667, 0.33], ["H", 0.6667, 0.1667, 0.33], ["H", 0.8333, 0.5, 0.33], ["H", 0.0, 0.8333, 0.33], ["H", 1.0, 0.3333, 0.33], ["Ga", 0.0047, 0.4964, 0.9984], ["Ga", 0.1679, 0.8348, 0.0014], ["Ga", 0.002, 0.9997, 0.0006], ["Ga", 0.1683, 0.3339, 0.0014], ["Ga", 0.335, 0.6697, 0.9994], ["Ga", 0.3377, 0.1663, 0.0078], ["Ga", 0.4999, 0.4985, 0.9969], ["Ga", 0.6734, 0.8356, 0.9979], ["Ga", 0.5039, 0.9996, 0.0002], ["Ga", 0.6718, 0.3318, 0.9951], ["Ga", 0.8369, 0.6653, 0.9995], ["Ga", 0.8354, 0.1655, 0.0001], ["N", 0.1675, 0.6671, 0.0129], ["N", 0.3369, 0.9988, 0.0144], ["N", 0.1693, 0.1652, 0.0141], ["N", 0.3359, 0.5032, 0.0127], ["N", 0.5058, 0.8336, 0.0126], ["N", 0.5062, 0.3347, 0.0121], ["N", 0.6687, 0.6656, 0.0114], ["N", 0.8362, 0.9993, 0.0136], ["N", 0.6686, 0.167, 0.0124], ["N", 0.8365, 0.4976, 0.0116], ["N", 0.0013, 0.8334, 0.0138], ["N", 0.0004, 0.331, 0.0139], ["Ga", 0.1663, 0.6656, 0.0532], ["Ga", 0.3339, 0.998, 0.0547], ["Ga", 0.165, 0.1663, 0.0545], ["Ga", 0.3344, 0.5012, 0.0529], ["Ga", 0.5013, 0.8331, 0.0529], ["Ga", 0.5042, 0.3367, 0.0533], ["Ga", 0.6671, 0.6671, 0.0523], ["Ga", 0.8328, 0.9996, 0.0534], ["Ga", 0.6672, 0.1676, 0.0527], ["Ga", 0.8339, 0.4993, 0.0522], ["Ga", 0.9994, 0.8329, 0.0537], ["Ga", 0.9993, 0.3332, 0.0535], ["N", 0.0, 0.5, 0.0667], ["N", 0.1667, 0.8333, 0.0667], ["N", 0.0, 0.0, 0.0667], ["N", 0.1667, 0.3333, 0.0667], ["N", 0.3333, 0.6667, 0.0667], ["N", 0.3333, 0.1667, 0.0667], ["N", 0.5, 0.5, 0.0667], ["N", 0.6667, 0.8333, 0.0667], ["N", 0.5, 0.0, 0.0667], ["N", 0.6667, 0.3333, 0.0667], ["N", 0.8333, 0.6667, 0.0667], ["N", 0.8333, 0.1667, 0.0667], ["Ga", 0.0, 0.5, 0.1071], ["Ga", 0.1667, 0.8333, 0.1071], ["Ga", 0.0, 0.0, 0.1071], ["Ga", 0.1667, 0.3333, 0.1071], ["Ga", 0.3333, 0.6667, 0.1071], ["Ga", 0.3333, 0.1667, 0.1071], ["Ga", 0.5, 0.5, 0.1071], ["Ga", 0.6667, 0.8333, 0.1071], ["Ga", 0.5, 0.0, 0.1071], ["Ga", 0.6667, 0.3333, 0.1071], ["Ga", 0.8333, 0.6667, 0.1071], ["Ga", 0.8333, 0.1667, 0.1071], ["N", 0.1667, 0.6667, 0.1203], ["N", 0.3333, 1.0, 0.1203], ["N", 0.1667, 0.1667, 0.1203], ["N", 0.3333, 0.5, 0.1203], ["N", 0.5, 0.8333, 0.1203], ["N", 0.5, 0.3333, 0.1203], ["N", 0.6667, 0.6667, 0.1203], ["N", 0.8333, 1.0, 0.1203], ["N", 0.6667, 0.1667, 0.1203], ["N", 0.8333, 0.5, 0.1203], ["N", 0.0, 0.8333, 0.1203], ["N", 1.0, 0.3333, 0.1203], ["Ga", 0.1667, 0.6667, 0.1606], ["Ga", 0.3333, 1.0, 0.1606], ["Ga", 0.1667, 0.1667, 0.1606], ["Ga", 0.3333, 0.5, 0.1606], ["Ga", 0.5, 0.8333, 0.1606], ["Ga", 0.5, 0.3333, 0.1606], ["Ga", 0.6667, 0.6667, 0.1606], ["Ga", 0.8333, 1.0, 0.1606], ["Ga", 0.6667, 0.1667, 0.1606], ["Ga", 0.8333, 0.5, 0.1606], ["Ga", 0.0, 0.8333, 0.1606], ["Ga", 1.0, 0.3333, 0.1606], ["N", 0.0, 0.5, 0.1738], ["N", 0.1667, 0.8333, 0.1738], ["N", 0.0, 0.0, 0.1738], ["N", 0.1667, 0.3333, 0.1738], ["N", 0.3333, 0.6667, 0.1738], ["N", 0.3333, 0.1667, 0.1738], ["N", 0.5, 0.5, 0.1738], ["N", 0.6667, 0.8333, 0.1738], ["N", 0.5, 0.0, 0.1738], ["N", 0.6667, 0.3333, 0.1738], ["N", 0.8333, 0.6667, 0.1738], ["N", 0.8333, 0.1667, 0.1738], ["Ga", 0.0, 0.5, 0.2142], ["Ga", 0.1667, 0.8333, 0.2142], ["Ga", 0.0, 0.0, 0.2142], ["Ga", 0.1667, 0.3333, 0.2142], ["Ga", 0.3333, 0.6667, 0.2142], ["Ga", 0.3333, 0.1667, 0.2142], ["Ga", 0.5, 0.5, 0.2142], ["Ga", 0.6667, 0.8333, 0.2142], ["Ga", 0.5, 0.0, 0.2142], ["Ga", 0.6667, 0.3333, 0.2142], ["Ga", 0.8333, 0.6667, 0.2142], ["Ga", 0.8333, 0.1667, 0.2142], ["N", 0.1667, 0.6667, 0.2273], ["N", 0.3333, 1.0, 0.2273], ["N", 0.1667, 0.1667, 0.2273], ["N", 0.3333, 0.5, 0.2273], ["N", 0.5, 0.8333, 0.2273], ["N", 0.5, 0.3333, 0.2273], ["N", 0.6667, 0.6667, 0.2273], ["N", 0.8333, 1.0, 0.2273], ["N", 0.6667, 0.1667, 0.2273], ["N", 0.8333, 0.5, 0.2273], ["N", 0.0, 0.8333, 0.2273], ["N", 1.0, 0.3333, 0.2273], ["H", 0.3333, 1.0, 0.2484], ["H", 0.1667, 0.1667, 0.2484], ["H", 0.3333, 0.5, 0.2484], ["H", 0.5, 0.8333, 0.2484], ["H", 0.6667, 0.6667, 0.2484], ["H", 0.6667, 0.1667, 0.2484], ["H", 0.8333, 0.5, 0.2484], ["H", 0.0, 0.8333, 0.2484], ["H", 1.0, 0.3333, 0.2484], ["O", 0.2493, 0.7671, 0.7531], ["O", 0.7688, 0.0215, 0.9087], ["O", 0.7168, 0.3881, 0.7487], ["O", 0.6193, 0.0194, 0.7797], ["Ti", 0.8751, 0.2193, 0.8944], ["O", 0.3069, 0.2519, 0.7834], ["Ca", 0.2606, 0.2212, 0.6338], ["Ca", 0.0201, 0.5253, 0.8668], ["O", 0.4844, 0.7272, 0.7998], ["O", 0.9806, 0.4066, 0.9073], ["O", 0.9747, 0.5736, 0.7854], ["O", 0.7365, 0.889, 0.6156], ["O", 0.3682, 0.1236, 0.921], ["O", 0.7978, 0.9478, 0.8047], ["Ca", 0.649, 0.8627, 0.877], ["O", 0.2601, 0.4724, 0.9221], ["Ca", 0.7536, 0.1679, 0.6932], ["Ca", 0.2875, 0.8342, 0.6477], ["O", 0.5613, 0.4581, 0.6958], ["O", 0.5052, 0.7664, 0.7231], ["O", 0.2635, 0.2406, 0.8852], ["O", 0.5378, 0.0031, 0.6714], ["O", 0.3842, 0.138, 0.6573], ["Ca", 0.862, 0.4991, 0.9331], ["Ti", 0.9487, 0.7735, 0.8856], ["O", 0.9598, 0.6696, 0.8425], ["O", 0.2184, 0.483, 0.7978], ["Ca", 0.3216, 0.4738, 0.8787], ["Ca", 0.3943, 0.8877, 0.7128], ["Ti", 0.0662, 0.6233, 0.6918], ["Ti", 0.3093, 0.1027, 0.8855], ["O", 0.2716, 0.4324, 0.7375], ["O", 0.5747, 0.951, 0.8414], ["Ca", 0.6031, 0.5228, 0.6475], ["O", 0.0497, 0.0168, 0.6181], ["O", 0.8758, 0.6787, 0.9618], ["Ca", 0.7083, 0.8371, 0.6997], ["O", 0.6964, 0.853, 0.9595], ["O", 0.8006, 0.6161, 0.6177], ["Ca", 0.5256, 0.4021, 0.8027], ["Ti", 0.8494, 0.5279, 0.8188], ["O", 0.9958, 0.9873, 0.9624], ["O", 0.0679, 0.8639, 0.7749], ["O", 0.1728, 0.1461, 0.7294], ["O", 0.4752, 0.99, 0.9627], ["O", 0.9318, 0.5977, 0.6668], ["O", 0.8793, 0.0709, 0.6816], ["O", 0.1805, 0.8664, 0.9635], ["Ca", 0.335, 0.8695, 0.8527], ["O", 0.0111, 0.1971, 0.9202], ["O", 0.4812, 0.4835, 0.9601], ["O", 0.5692, 0.6895, 0.6657], ["O", 0.9738, 0.4088, 0.7011], ["Ca", 0.8249, 0.6431, 0.7565], ["O", 0.3392, 0.7038, 0.9617], ["Ca", 0.0249, 0.0718, 0.883], ["Ti", 0.5429, 0.1489, 0.6461], ["Ca", 0.8256, 0.0217, 0.7582], ["Ca", 0.6471, 0.2083, 0.8423], ["O", 0.4006, 0.8647, 0.911], ["O", 0.4327, 0.4451, 0.6167], ["Ti", 0.0916, 0.3809, 0.9379], ["Ca", 0.0812, 0.2678, 0.6996], ["O", 0.0252, 0.4764, 0.9612], ["O", 0.7581, 0.6184, 0.8005], ["O", 0.2598, 0.8494, 0.8093], ["Ca", 0.3861, 0.2414, 0.7], ["Ti", 0.8489, 0.012, 0.9428], ["Ti", 0.1986, 0.2699, 0.7575], ["O", 0.6749, 0.4218, 0.8366], ["O", 0.611, 0.2987, 0.617], ["O", 0.0225, 0.2278, 0.7695], ["O", 0.0582, 0.7453, 0.9166], ["O", 0.2668, 0.3359, 0.6734], ["O", 0.8946, 0.3906, 0.8295], ["O", 0.5351, 0.6429, 0.891], ["O", 0.1403, 0.9413, 0.875], ["O", 0.8409, 0.8276, 0.8632], ["O", 0.4311, 0.496, 0.8358], ["Ca", 0.6533, 0.5745, 0.8633], ["O", 0.9563, 0.2134, 0.8622], ["Ca", 0.9461, 0.4175, 0.7471], ["Ti", 0.6248, 0.1976, 0.7579], ["O", 0.5566, 0.2143, 0.7925], ["Ca", 0.8362, 0.4222, 0.6338], ["Ca", 0.9126, 0.8345, 0.8165], ["O", 0.3499, 0.6971, 0.6174], ["Ca", 0.7567, 0.4582, 0.7017], ["O", 0.7686, 0.1798, 0.7394], ["Ca", 0.9127, 0.1008, 0.6347], ["Ca", 0.0148, 0.2932, 0.8142], ["Ca", 0.2755, 0.5046, 0.6417], ["Ca", 0.557, 0.8463, 0.6397], ["O", 0.719, 0.2258, 0.8888], ["O", 0.8319, 0.2286, 0.6153], ["O", 0.9299, 0.8849, 0.9149], ["Ca", 0.4937, 0.661, 0.9359], ["O", 0.6872, 0.2918, 0.6677], ["O", 0.843, 0.8399, 0.7345], ["Ti", 0.3471, 0.5876, 0.822], ["O", 0.1337, 0.7967, 0.6167], ["Ti", 0.1387, 0.749, 0.7821], ["Ti", 0.3302, 0.8462, 0.944], ["Ti", 0.0116, 0.8294, 0.9439], ["Ca", 0.3322, 0.059, 0.7812], ["Ca", 0.3195, 0.2983, 0.9362], ["O", 0.4284, 0.1051, 0.8607], ["O", 0.1292, 0.3145, 0.6169], ["Ca", 0.0646, 0.8921, 0.7258], ["O", 0.1721, 0.8302, 0.6906], ["O", 0.9693, 0.6303, 0.7244], ["Ca", 0.9683, 0.7981, 0.6397], ["O", 0.681, 0.3267, 0.958], ["O", 0.2291, 0.6286, 0.6769], ["O", 0.2569, 0.6133, 0.8522], ["O", 0.4629, 0.1066, 0.7378], ["O", 0.487, 0.0035, 0.6181], ["Ca", 0.3686, 0.6515, 0.7583], ["Ti", 0.6192, 0.9143, 0.807], ["Ca", 0.5823, 0.1429, 0.9281], ["O", 0.1586, 0.3067, 0.9647], ["O", 0.834, 0.1413, 0.9625], ["O", 0.8275, 0.592, 0.8913], ["Ca", 0.4179, 0.5552, 0.6986]]}, "definitions": "The barrier for holes is the channel's valence edge less the insulator's, and that for electrons is the insulator's conduction edge less the channel's. By our own rule, the glass's valence edge passes over one filled level for every 20 anions, which in oxides usually puts it 0.2 to 0.7 eV under the highest, and with nitrogen can put it further. Its conduction edge passes over up to as many empty levels that are spread over fewer than ten atoms.", "run_times": ["r²SCAN and HSE06 on the channel's crystal (4 atoms): 11 s on 16 vCPUs (Intel Xeon).", "melt, quench and vibrations of the glass with PET-MAD, 6 runs (108 atoms): 2,183 to 3,921 s each on 4 vCPUs (AMD EPYC).", "r²SCAN relaxation of the glass in the DFT code, 6 runs (108 atoms): 169 to 1,045 s each on 16 vCPUs (Intel Xeon).", "levels of the glass in the DFT code, once with HSE06 and twice with dielectric-dependent PBE0, 6 runs (108 atoms): 362 to 1,057 s each on 16 vCPUs (AMD EPYC, Intel Xeon).", "melt and quench of the insulator on the channel with PET-MAD, 10 runs (292 atoms): 679 to 2,057 s each on 16 vCPUs (AMD EPYC, Intel Xeon).", "r²SCAN relaxation of the stack in the DFT code, 10 runs (382 atoms): 493 to 1,158 s each on 16 vCPUs (AMD EPYC, Intel Xeon)."]}